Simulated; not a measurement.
{"formula": "AgZn2WO6", "space_group": "P2_1/c", "property": "electric field gradients and quadrupole couplings", "method": {"name": "r²SCAN", "program": "dft", "known_error": "In our tests on 74 crystals, none a known magnet or with a U, 83 quadrupole couplings lay typically 10% from the measured ones, but small ones can be far off, and in four salts with nearly degenerate d orbitals Fe's Mössbauer splittings were mostly 1.6 to 3 times too large."}, "notes": ["The gradients are for atoms at rest. Vzz is the tensor's principal value of largest size. A coupling is the size of eQVzz/h, for the isotope's tabulated quadrupole moment Q (Stone, IAEA, INDC(NDS)-0833, 2021). A site's number counts its element's sites in the structure's order.", "Spin–orbit coupling is left out, which can move the gradients at and beside W. In our tests it moved some heavy elements' by next to nothing, and Bi's in Bi₂Se₃ by over half.", "We haven't compared a gradient at W with measurement, so the known error doesn't cover it.", "The gradients are those of the magnetic state, whose order, uneven filling of the orbitals or slight distortion can give a site a gradient or an asymmetry that the structure's symmetry forbids. Where it makes a site's atoms differ, the largest is given. An NQR line leaves out the hyperfine field of that order, which would split it.", "The remaining notes are on the crystal's structure and ground state.", "r²SCAN can choose the wrong magnetic order, or give one to a crystal that really has none."], "caution": "Some of these results are doubtful; see the notes after them.", "values": {"sites": {"Ag": {"Vzz_1e21_V_per_m2": 4.85, "asymmetry": 0.77}, "Zn": {"Vzz_1e21_V_per_m2": 4.49, "asymmetry": 0.98, "isotope": "67Zn", "quadrupole_coupling_size_MHz": 13.2, "highest_NQR_line_MHz": 3.52}, "W": {"Vzz_1e21_V_per_m2": 15.8, "asymmetry": 0.68}, "O1": {"Vzz_1e21_V_per_m2": -4.17, "asymmetry": 0.61, "isotope": "17O", "quadrupole_coupling_size_MHz": 2.58, "highest_NQR_line_MHz": 0.729}, "O2": {"Vzz_1e21_V_per_m2": 5.47, "asymmetry": 0.92, "isotope": "17O", "quadrupole_coupling_size_MHz": 3.38, "highest_NQR_line_MHz": 0.907}, "O3": {"Vzz_1e21_V_per_m2": -4.22, "asymmetry": 0.85, "isotope": "17O", "quadrupole_coupling_size_MHz": 2.61, "highest_NQR_line_MHz": 0.708}}}, "structure": {"cell": {"a": 5.199, "b": 5.17, "c": 9.697, "beta": 119.71}, "sites": [["Ag", "2a", 0, 0, 0], ["Zn", "4e", 0.2158, 0.0154, 0.7372], ["W", "2d", 0.5, 0, 0.5], ["O", "4e", 0.1715, 0.1302, 0.3004], ["O", "4e", 0.2318, 0.6579, 0.0542], ["O", "4e", 0.467, 0.1957, 0.1015]], "relaxed_in": "r²SCAN", "starting_structure": "a calculated one from the Materials Project"}, "ground_state": {"method": "r²SCAN", "program": "dft", "energy_above_hull_meV_per_atom": 105, "magnetic_order": "antiferromagnetic"}, "notes_on_the_results": {"notes": ["Where the asymmetry is near 1, Vzz's sign and axis say little.", "The remaining notes are on the crystal's structure and ground state.", "Another structure of this formula, one from the Materials Project in space group C2/m, lies 15 meV per atom below the crystal.", "Without a U, the gap in r²SCAN of a compound with moments on an open d shell can be several times too narrow."]}, "run_times": {"this_property": ["r²SCAN single point with electric field gradients (40 atoms, 200 k-points, spin-polarised): 74 s on 16 vCPUs (AMD EPYC)."]}}